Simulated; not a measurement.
{"formula": "HfF4", "space_group": "P4_2/m", "property": "electric field gradients and quadrupole couplings", "method": {"name": "r²SCAN", "program": "dft", "known_error": "In our tests on 74 crystals, 83 quadrupole couplings of various elements lay typically 10% from the measured ones, and within 25% four times in five, though small ones can be far off."}, "notes": ["The gradients are for atoms at rest. Vzz is the tensor's principal value of largest size. A coupling is the size of eQVzz/h, for the isotope's tabulated quadrupole moment Q (Stone, IAEA, INDC(NDS)-0833, 2021). A site's number counts its element's sites in the structure's order.", "Spin–orbit coupling is left out, which can move the gradients at and beside Hf. In our tests it moved some heavy elements' by next to nothing, and Bi's in Bi₂Se₃ by over half.", "The remaining notes are on the crystal's structure and ground state.", "The gap of a halide in r²SCAN is typically 25 to 35% too narrow, by our tests."], "caution": "Some of these results are doubtful; see the notes after them.", "structure": {"cell": {"a": 7.867, "c": 7.681}, "sites": [["Hf", "8k", 0.1805, 0.3174, 0.2302], ["F", "4i", 0, 0.5, 0.2986], ["F", "4j", 0.1645, 0.4615, 0], ["F", "4j", 0.2084, 0.1717, 0], ["F", "4j", 0.3182, 0.8049, 0], ["F", "8k", 0.0597, 0.7885, 0.193], ["F", "8k", 0.2967, 0.5629, 0.2873]], "relaxed_in": "r²SCAN", "starting_structure": "a calculated one from the Materials Cloud three-dimensional crystals database, as copied in the data set Massive Atomic Diversity"}, "values": {"sites": {"Hf": {"Vzz_1e21_V_per_m2": -9.79, "asymmetry": 0.83, "Vzz_axis": "towards a neighbouring F", "isotope": "177Hf", "quadrupole_coupling_size_MHz": 798, "highest_NQR_line_MHz": 158}, "F1": {"Vzz_1e21_V_per_m2": 11.1, "asymmetry": 0.5}, "F2": {"Vzz_1e21_V_per_m2": 6.5, "asymmetry": 0.13}, "F3": {"Vzz_1e21_V_per_m2": 7.12, "asymmetry": 0.64}, "F4": {"Vzz_1e21_V_per_m2": 10.5, "asymmetry": 0.45}, "F5": {"Vzz_1e21_V_per_m2": 10.6, "asymmetry": 0.17}, "F6": {"Vzz_1e21_V_per_m2": 10.6, "asymmetry": 0.51}}}, "ground_state": {"method": "r²SCAN", "program": "dft", "energy_above_hull_meV_per_atom": 0, "magnetic_order": "none"}, "notes_on_the_results": {"notes": ["Where the asymmetry is near 1, Vzz's sign and axis say little."]}, "run_times": {"this_property": ["r²SCAN single point with electric field gradients (40 atoms, 96 k-points): 59 s on 16 vCPUs (Intel Xeon)."]}}